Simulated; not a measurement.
{"formula": "K3AcPu2S6", "space_group": "C2/m", "property": "effective masses", "method": {"name": "r²SCAN+rVV10 without spin–orbit coupling or phonons, as the bare bands' conductivity masses, averaged over each edge's carriers at 300 K", "program": "The DFT code and BoltzTraP2 26.3.1"}, "notes": ["A carrier's mass is the harmonic mean over directions.", "The distance to the next band is the least at one k-point, among the states within 0.1 eV of the edge.", "A density-of-states mass is that of one band with both spins which would hold as many carriers.", "The moments are held in their order, which a real crystal may have lost at 300 K. Another order, even of nearly the same energy, can halve or double a heavy mass.", "Values are capped at 50 mₑ. A heavier mass is only rough, and the interpolation's noise can make it far too light.", "In reality an actinide's 5f bands are much changed by spin–orbit coupling and by correlation, which are left out, so the figures for any edge that is made of them are only a rough guide.", "Coordinates of k are in the reciprocal axes of the conventional cell.", "The remaining notes are on the crystal's structure and ground state.", "A partly filled 5f shell has several states in r²SCAN, and a calculation can end in one that is up to 0.1 eV per atom above the lowest, with another gap and another ranking of the magnetic orders.", "r²SCAN puts the filled 5f levels of plutonium too high and the empty ones too low, so the real gap may be much wider than r²SCAN's.", "r²SCAN+rVV10 can choose the wrong magnetic order, or give one to a crystal that really has none."], "caution": "Some of these results are doubtful; see the notes after them.", "structure": {"cell": {"a": 7.355, "b": 12.656, "c": 7.653, "beta": 108.7}, "sites": [["K", "2a", 0, 0, 0], ["K", "4g", 0, 0.3349, 0], ["Ac", "2d", 0, 0.5, 0.5], ["Pu", "4h", 0, 0.1667, 0.5], ["S", "4i", 0.2227, 0, 0.7102], ["S", "8j", 0.2439, 0.3258, 0.7102]], "relaxed_in": "r²SCAN+rVV10", "starting_structure": "a calculated one from the Alexandria database"}, "values": {"electron_mass_mₑ": 10, "electron_masses_by_direction_mₑ": {"along a": 6.3, "along b": 8.1, "normal to the ab plane": "over 50"}, "electron_density_of_states_mass_mₑ": 7.6, "effective_density_of_conduction_states_at_300_K_per_cm3": 5.3e+20, "conduction_bottom_at": "Γ", "distance_to_the_next_conduction_band_of_its_spin_eV": 0.02, "distance_to_the_conduction_bottom_of_the_other_spin_eV": 0.91, "hole_mass_mₑ": 8.4, "hole_masses_by_direction_mₑ": {"at 2° from a": 4.0, "along b": 12, "at 2° from the normal to the ab plane": 42}, "hole_density_of_states_mass_mₑ": 3.9, "effective_density_of_valence_states_at_300_K_per_cm3": 1.9e+20, "valence_top_at": "Γ", "distance_to_the_next_valence_band_of_its_spin_eV": 0.0, "distance_to_the_valence_top_of_the_other_spin_eV": 1.71}, "ground_state": {"method": "r²SCAN+rVV10", "program": "dft", "energy_above_hull_meV_per_atom": 9, "magnetic_order": "ferromagnetic", "kind_of_order_is_decided_in_this_method": false}, "notes_on_the_results": {"notes": ["Electrons, whose edge lies at Γ: 6.33 mₑ along a, 8.08 along b and 190 normal to the ab plane, with a harmonic mean of 10.5. Their density-of-states mass, that of one band with both spins which would hold as many carriers as all their valleys do, is 7.64 mₑ. At the edge's own wavevector, the next band of its spin lies 0.05 eV higher. Among the states within 0.1 eV of the edge, that vertical distance falls to about 0.02 eV. The other spin's edge lies about 0.91 eV higher.", "HSE06 puts the conduction bottom at zone-boundary point k = (0, 1, 0), so the electrons' masses may differ from these.", "The gap of these bands, 0.74 eV, is well under HSE06's, 2.25, so their edges may be other states than the real ones, or have other shapes.", "The remaining notes are on the crystal's structure and ground state.", "The ground state's moments on plutonium are the spins alone, without the orbital moments that spin–orbit coupling brings. The real moments on plutonium, and their order, may be quite different, or they may vanish.", "The magnetic order is undecided, since the lowest states are too close to rank with confidence.", "The gap depends on the order: in r²SCAN+rVV10 and on the same k-points, another state, with opposed spins and no net moment, has a gap that is 0.20 eV wider."], "on_the_method": {"known_error": "We have no test on magnets or on bands as narrow as its electrons' and holes', whose masses depend strongly on the functional, and whose real carriers often hop as small polarons."}}, "run_times": {"this_property": ["r²SCAN+rVV10 single point with band energies, 5 runs (12 atoms, 144 k-points, spin-polarised): from 52 s (bands at 198 k-points) to 2.3 min (bands at 320 k-points) on 16 vCPUs, summing to 6.7 min.", "BoltzTraP2, band interpolation and Boltzmann transport (12 atoms, 10 bands, 505 irreducible k-points): 5 s on 4 vCPUs (AMD EPYC).", "Together these used 1.8 vCPU-hours."]}}